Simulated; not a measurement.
{"step": "CH2CN* → CHCN* + H*", "face": "TiN(100)", "about": "Part of a network of reactions for the thermal atomic layer deposition of TiN on itself. The slab was cut from the crystal at rev-vdW-DF2's lattice (a = 4.230 Å), and is 6.4 Å thick, with its lowest 50% of atoms held and N and Ti outermost. In rev-vdW-DF2 it had the lowest surface energy of 6 endings with the film's own formula, of 6 low-index faces that aren't polar, each in its smallest cell. In rev-vdW-DF2's tests of this slab with Cl, CO and an adatom, a finer k-mesh than the energies' moved an energy of adsorption by up to 0.03 eV (1.4%), a wider cell (where the site was the same) by 0.010 eV (0.5%), and more held layers by 0.12 eV (6.2%), where the percentages are of those energies' mean size. Its low work function can bring the program's warning of density in the vacuum, but 7.5 Å more vacuum moved the energies of NH₃, NH₂ and Br by under 0.001 eV (0.1% of their binding). Vibrations are taken on a rigid slab, so by the reduced mass the stretch of a bond to one of its N, other than H's, can be a quarter or more too low.", "method": "Plane-wave PAW DFT in our DFT code. rev-vdW-DF2 made the structures and vibrations, from starts that learned potentials proposed, and r²SCAN+rVV10, optB88-vdW and RPBE are single points on those structures. optB88-vdW is close kin to rev-vdW-DF2, so their agreement shows little, and RPBE has no dispersion, so it binds large fragments too weakly. A star marks what is adsorbed. Each fragment is alone in its cell on a clean face, where a film that grows is crowded and rough. Energies are electronic, with no zero-point energy unless they say so. The slab is Ti48N48, with its lowest 48 atoms held, in a cell of 1.07 nm² by 22.5 Å, with a dipole correction. Its k-mesh is 2×2 shifted for structures and 3×3 for energies, which are extrapolated from a Gaussian smearing of 0.2 eV. Each energy had a search for lower electronic states. rev-vdW-DF2's also tested for a magnet, and the other methods have spin only where it found one. Wavenumbers are with the slab held still, so by the reduced mass the stretch of a bond to one of its atoms is too low, by up to about half where that atom is much the lighter. Reactants and products are each at their lowest found, and apart, from runs that aren't among those timed here. Atoms count as bonded within 1.22 times the sum of their covalent radii plus 0.1 Å, and hollows of different stacking aren't told apart.", "search": "The learned potential PET-MAD began 18 scans and 40 guesses with the bonds half made, and refined the lowest, which it also tried at 24 other places. Another learned potential climbed from 32 copies of the lowest tops. DFT tried 2 of the lowest paths, and a lower one may exist. Moves between sites and conformers are taken to be faster than the step. One calculator jumped between all these structures, which is the likely cause of any warning on its trajectory's energy.", "known_errors": ["Against 15 barriers of small molecules on Ru, Rh, Ir and NiAl, derived from measurements (three are those of functionals that match molecular beams, one of them RPBE), the mean absolute error was 0.41 eV (46% of the mean size) in rev-vdW-DF2, 0.50 (55%) in r²SCAN+rVV10, 0.35 (39%) in optB88-vdW and 0.16 (18%) in RPBE. On average rev-vdW-DF2 put the 7 from the gas 0.56 eV (77%) too low, the 5 splittings on the surface 0.29 eV (31%) too low and the 3 recombinations 0.28 eV (22%) too high. In rev-vdW-DF2, 29 differences between them of over 0.2 eV (0.87 on average) were 58% off, and 86% had the right sign. So rev-vdW-DF2 missed our pass mark (0.2 eV and 25%, with differences under 50% off and 85% right in sign). RPBE met it. Trends between faces are barely tested. No measured case had a halogen, a precursor or a large ligand, or was on Mo or a silicide.", "A random 162 steps were searched again on PET-MAD alone, about three times as hard and from another seed. In rev-vdW-DF2 its top was over 0.1 eV lower (about 14% of a typical barrier) in 24, and that much higher in 11. Only 10 of the lower ones were converged saddles that lead to the products, and those were at most 0.5 eV lower.", "As a test of the program alone, VASP made r²SCAN+rVV10 single points on the same structures for 1099 steps of smaller fragments without spin. Its barriers differed from our DFT code's by a mean 0.004 eV (0.6% of their mean size), and by at most 0.03."], "outcome": "The top is a saddle that was converged on DFT's forces, with a negative curvature along its mode. DFT relaxations from its two sides gave the structures before and after it. Those could stop at 0.05 eV/Å, so either may be a shelf and no true minimum.", "top_above_the_reactants_eV": {"rev-vdW-DF2": 1.76, "r²SCAN+rVV10": 1.79, "optB88-vdW": 1.84, "RPBE": 1.89, "range": "0.13 eV, 7% of their mean size (0.08 eV without RPBE)"}, "reaction_energy_eV": {"rev-vdW-DF2": 1.27, "r²SCAN+rVV10": 1.1, "optB88-vdW": 1.18, "RPBE": 1.27, "range": "0.17 eV, 14% of their mean size (0.17 eV without RPBE)", "signs": "agree"}, "rates": {"about": "By transition-state theory, at kT/h over the highest in free energy of the top and the two sides, with no tunnelling, diffusion or count of equivalent paths. Where two fragments meet, a constant is per site, and is to be multiplied by both coverages. The adsorbate's atoms vibrate harmonically on a rigid slab, with imaginary modes and those under 50 cm⁻¹ raised to that, which understates the entropy of what is loosely bound.", "°C": [200, 300, 400], "forward": {"rev-vdW-DF2_zero_point_change_to_the_top_eV": -0.14, "rev-vdW-DF2_prefactor_over_the_top_at_300_°C_per_s": "3.1e+12", "log10_rate_constant_per_s": {"rev-vdW-DF2": [-4.8, -1.8, 0.4], "r²SCAN+rVV10": [-5.1, -2.0, 0.2], "optB88-vdW": [-5.6, -2.4, -0.2], "RPBE": [-6.2, -2.9, -0.6], "range": [1.4, 1.1, 1.0], "range_without_RPBE": [0.8, 0.6, 0.6]}}, "backward": {"rev-vdW-DF2_zero_point_change_to_the_top_eV": 0.02, "rev-vdW-DF2_prefactor_over_the_top_at_300_°C_per_s": "4.2e+12", "log10_rate_constant_per_s": {"rev-vdW-DF2": [7.2, 8.1, 8.8], "r²SCAN+rVV10": [5.2, 6.5, 7.4], "optB88-vdW": [5.4, 6.7, 7.5], "RPBE": [5.9, 7.1, 7.9], "range": [2.0, 1.6, 1.4], "range_without_RPBE": [2.0, 1.6, 1.4]}}}, "in_rev-vdW-DF2": {"apart": {"CH2CN*": "C to 1 Ti; N to 1 Ti", "CHCN*": "C to 1 Ti (×2); N to 1 Ti", "H*": "H to 1 Ti"}, "along_the_path": {"before": {"eV_against_the_top_on_the_structures_mesh": -1.78, "parting_C1–H3_Å": 1.1, "bonded": "C to 1 Ti; N to 1 Ti"}, "top": {"eV_against_the_top_on_the_structures_mesh": 0.0, "parting_C1–H3_Å": 1.53, "bonded": "C to 1 Ti; H to 1 N and 1 Ti; N to 1 Ti"}, "after": {"eV_against_the_top_on_the_structures_mesh": -0.17, "parting_C1–H3_Å": 2.2, "bonded": "C to 1 Ti; H to 1 N; N to 1 Ti"}}, "at_the_top": {"bonds_to_the_slab_Å": {"C1–Ti(s)": [2.24], "H3–N(s)": [1.24], "H3–Ti(s)": [2.07], "N5–Ti(s)": [2.11]}, "own_bonds_Å": {"C1–H2": 1.09, "C1–C4": 1.35, "C4–N5": 1.21}, "bader_charge_e": -0.7, "bader_charges_e": {"C1": -0.39, "H2": 0.05, "H3": 0.32, "C4": 0.65, "N5": -1.33}, "work_function_eV": {"clean": 3.17, "with_it": 3.82}, "d_band_centre_of_the_bonded_atoms_when_clean_eV": 0.79, "largest_move_of_a_slab_atom_Å": 0.21, "wavenumbers_cm-1": "1129i 143 163 244 330 384 474 553 585 938 1149 1219 1238 1953 3108", "structure_Å": "C1 0.00 0.00 2.15; H2 -0.42 0.61 2.94; H3 1.01 0.47 1.09; C4 0.90 -0.99 2.35; N5 1.77 -1.80 2.14; Ti(s) -0.67 -0.11 0.01; N(s) 1.57 0.36 -0.01; Ti(s) 1.96 -1.82 0.04"}}, "run_times": ["a search for a fragment's poses with the learned potential PET-MAD (101 atoms): 408 s on 16 vCPUs (Intel Xeon).", "a search for a step's saddles with the learned potential PET-MAD (101 atoms): 539 s on 16 vCPUs (AMD EPYC).", "rev-vdW-DF2 search for a saddle and its ends in our DFT code, with the learned potential PET-MAD choosing the steps (101 atoms): 495 s on 16 vCPUs (AMD EPYC).", "rev-vdW-DF2 relaxation of a slab in our DFT code (96 atoms): 72 s on 16 vCPUs (Intel Xeon).", "rev-vdW-DF2 single point on a slab in our DFT code, with a search for lower electronic states, 3 runs (96 to 101 atoms): 50 to 317 s each on 16 vCPUs (AMD EPYC, Intel Xeon).", "r²SCAN+rVV10 single point on a slab in our DFT code, with a search for lower electronic states, 2 runs (96 to 101 atoms): 131 to 213 s each on 16 vCPUs (AMD EPYC, Intel Xeon).", "optB88-vdW single point on a slab in our DFT code, with a search for lower electronic states, 2 runs (96 to 101 atoms): 59 to 105 s each on 16 vCPUs (AMD EPYC, Intel Xeon).", "RPBE single point on a slab in our DFT code, with a search for lower electronic states, 2 runs (96 to 101 atoms): 44 to 47 s each on 16 vCPUs (AMD EPYC, Intel Xeon).", "searches for saddles and their ends with a learned potential, and not DFT (101 atoms): 14 s on one shared H100.", "rev-vdW-DF2 force constants of an adsorbate by finite differences in our DFT code (101 atoms): 372 s on 16 vCPUs (AMD EPYC)."]}